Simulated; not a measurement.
{"formula": "CdS", "space_group": "P6_3mc", "property": "a dopant's or impurity's charge states, levels and formation energy", "of": {"defect": "interstitial Ag"}, "series": ["Guests between the atoms in CdS (P6_3mc)", "Ag between the atoms in different crystals"], "results": {"r²SCAN+rVV10": {"method": {"name": "r²SCAN+rVV10 supercell at one k-point, searched from several starting structures in PBEsol, corrected for its size, and set against HSE06's band edges, with the energies of the states that are stable or nearly so from a larger supercell of 96 atoms", "program": "VASP 6.6.1 for the supercells and the alignment of the band edges, and our DFT code for the host's permittivities, gap in HSE06 and competing phases, with our own scripts for the search, the relaxations and the size correction", "known_error": "As it's run here, against 10 measured levels of interstitials (all in Si or Ge), this method was 0.08 eV off on average, or 7% of the gap (18% at worst), where guessing mid-gap is 27% off. Any that it didn't find in the gap (2) count as at its edge. That passed our mark. As it's run here, against 33 measured levels of 4d and 5d metals on a site (21 in Si or Ge), this method was 0.18 eV off on average, or 14% of the gap (35% at worst), and mostly too high, where guessing mid-gap is 26% off. Any that it didn't find in the gap (5) count as at its edge. That passed our mark. The tests of the method as it's run here weren't blind: the calculation, and our rules for which values count, were refined after results on those cases had been seen, though nothing was fitted to them. Formation energies were checked only for 8 interstitial 3d metals in Si, and were 0.43 eV (16%) from measured ones on average, and mostly too low.", "formation_energies": "They are VASP's, all lowered by 0.05 eV, which is our DFT code's difference from it on single points at a charge of +1, each with its own elements. That is because VASP's PAW files here are lighter."}, "values": {"host_band_gap_in_HSE06_eV": 2.23, "stable_charges": [1, 0], "transition_levels": [{"charges": "+1/0", "rests_on": "a hydrogen-like model with r²SCAN's band mass", "above_valence_band_eV": 2.2, "below_conduction_band_eV": 0.03, "kind": "shallow donor"}], "formation_energy_with_fermi_level_at_valence_band_top_eV": {"+1": -0.36, "0": 1.84}, "formation_energy_with_fermi_level_in_mid_gap_eV": 0.76, "growth_for_these_energies": {"favours_the_defect": "most", "chemical_potentials_from_elements_at_0_K_eV": {"Ag": 0.0}, "in_equilibrium_with": ["elemental Ag"]}}, "bader_charges": {"method": "Bader's partition of r²SCAN+rVV10's density in our DFT code, on VASP's structures and spins, in units of e. They are usually much smaller than formal charges.", "by_the_cell's_charge": {"+1": {"guest": 0.41, "nearest_neighbours": [{"element": "Cd", "count": 3, "mean_charge": 0.93, "in_the_perfect_crystal": 0.94}, {"element": "S", "count": 6, "mean_charge": -0.92, "in_the_perfect_crystal": -0.94}]}}}, "second_code": {"method": "Our DFT code repeated the stable states in r²SCAN+rVV10 as single points on VASP's structures and spins, with its own PAW files and its own energies of the elements. It then searched each for a lower electronic state, with the spin free and the atoms held. The structures, the band edges, any change in a larger supercell and any hydrogen-like estimate are taken from the first calculation, so those aren't checked.", "formation_energy_from_the_elements_in_mid_gap": {"VASP_eV": 0.8, "dft_eV": 0.76, "difference_as_percent": -5.7}, "search_by_charge": {"+1": "It found no state more than 0.05 eV lower."}}}, "HSE06": {"method": {"name": "HSE06 supercell at one k-point, with the atoms relaxed from where r²SCAN+rVV10 left them after a search in PBEsol, and corrected for its size, with r²SCAN+rVV10's changes of energy in a larger supercell of 96 atoms", "program": "Our DFT code, after the semilocal runs in VASP 6.6.1, with our own scripts for the search, the relaxations and the size correction", "known_error": "As it's run here, against 9 measured levels of interstitials (all in Si or Ge), this method was 0.13 eV off on average, or 12% of the gap (28% at worst), where guessing mid-gap is 26% off. Any that it didn't find in the gap (2) count as at its edge. That missed our pass mark, since it lacked over a fifth of the levels. It gave no value for 1 more. As it's run here, against 33 measured levels of 4d and 5d metals on a site (21 in Si or Ge), this method was 0.12 eV off on average, or 10% of the gap (32% at worst), and mostly too high, where guessing mid-gap is 26% off. Any that it didn't find in the gap (6) count as at its edge. That passed our mark. The tests of the method as it's run here weren't blind: the calculation, and our rules for which values count, were refined after results on those cases had been seen, though nothing was fitted to them."}, "values": {"host_band_gap_eV": 2.23, "stable_charges": [1, 0], "transition_levels": [{"charges": "+1/0", "rests_on": "a hydrogen-like model with r²SCAN's band mass", "above_valence_band_eV": 2.2, "below_conduction_band_eV": 0.03, "kind": "shallow donor"}]}}, "DD-RSH-CAM": {"method": {"name": "DD-RSH-CAM supercell at one k-point, with the atoms relaxed from where r²SCAN+rVV10 left them after a search in PBEsol, and corrected for its size, with r²SCAN+rVV10's changes of energy in a larger supercell of 96 atoms", "program": "Our DFT code, after the semilocal runs in VASP 6.6.1, with our own scripts for the search, the relaxations and the size correction", "known_error": "As it's run here, against 9 measured levels of interstitials (all in Si or Ge), this method was 0.23 eV off on average, or 20% of the gap (54% at worst), and mostly too high, where guessing mid-gap is 26% off. Any that it didn't find in the gap (2) count as at its edge. That missed our pass mark, since it lacked over a fifth of the levels. It gave no value for 1 more. As it's run here, against 31 measured levels of 4d and 5d metals on a site (21 in Si or Ge), this method was 0.17 eV off on average, or 13% of the gap (32% at worst), and mostly too high, where guessing mid-gap is 25% off. Any that it didn't find in the gap (6) count as at its edge. That passed our mark. It gave no value for 2 more. The tests of the method as it's run here weren't blind: the calculation, and our rules for which values count, were refined after results on those cases had been seen, though nothing was fitted to them."}, "values": {"host_band_gap_eV": 2.81, "stable_charges": [1, 0], "transition_levels": [{"charges": "+1/0", "rests_on": "a hydrogen-like model with r²SCAN's band mass", "above_valence_band_eV": 2.78, "below_conduction_band_eV": 0.03, "kind": "shallow donor"}]}}}, "agreement": "The functionals r²SCAN+rVV10, HSE06 and DD-RSH-CAM agree that this defect can turn positive (a donor level), and that it is stable at a charge of +1 and 0. A level counts here however deep it is, and needn't dope the crystal. The one level that can be compared is (+1/0): r²SCAN+rVV10, HSE06 and DD-RSH-CAM make it shallow by the same hydrogen-like model, and differ by under 1% of the gap. These results aren't independent: the hybrids start from r²SCAN+rVV10's structures and spins, or from each other's, and try no other charge, and r²SCAN+rVV10 takes HSE06's band edges.", "formation_energy_from_the_elements_in_mid_gap": {"about": "The guest comes from its element at 0 K, and any atom that it replaces returns to its own, so no compound limits their chemical potentials. The Fermi level is in the middle of HSE06's gap, and each method has its own lowest charge there. The elements have r²SCAN's structures and magnetic orders in each method, but for weak moments and moves worth under 0.05 eV, and any change that r²SCAN found in a larger supercell is added in each. Unless it's noted otherwise, the r²SCAN and rev-vdW-DF2 values are VASP's, shifted by our DFT code's difference from it on single points in r²SCAN. The HSE06 value comes from the same code and supercells as its levels, with no dispersion forces. The rev-vdW-DF2 value comes from single points in VASP on r²SCAN's structures and spins, at each charge within 0.5 eV of the lowest in r²SCAN. HSE06's and rev-vdW-DF2's formation energies haven't been checked against measurements.", "r²SCAN+rVV10": {"program": "VASP, shifted towards our DFT code", "charge": 1, "energy_eV": 0.76}, "HSE06": {"program": "our DFT code", "charge": 1, "energy_eV": 0.82, "by_charge_with_fermi_level_at_valence_band_top_eV": {"+1": -0.29}}, "rev-vdW-DF2": {"program": "VASP, shifted towards our DFT code", "charge": 1, "energy_eV": 0.87}, "agreement": {"on_the_sign": "they agree", "spread_eV": 0.11, "spread_as_percent_of_the_mean_size": 13}}, "explaining_quantities": {"about": "These are for the first supercell, and the charges that came out stable, except those whose energy is only an estimate. Each functional relaxes from the last one's structure, and stops once it's predicted to gain under 8 meV more (16 in r²SCAN, after its first step), so distances may be a few hundredths of an Å off its own minimum, or still the last one's. One k-point can split bonds that should be equal, by as much as 6% for a soft centre in a narrow gap, and so a splitting of that size doesn't show a real distortion. A guest's move off its site may be false too. Orbitals are Kohn–Sham ones at the supercell's one k-point, which misses the band edges, and count from that functional's own valence-band top with no correction for the cell's charge, so they aren't transition levels. The nearest atoms needn't all be bonded.", "host_band_edges_on_r²SCAN+rVV10's_structure_with_the_mean_potentials_aligned": {"r²SCAN+rVV10": {"valence_band_top_eV": 0.0, "conduction_band_bottom_eV": 1.6}, "HSE06": {"valence_band_top_eV": -0.38, "conduction_band_bottom_eV": 1.85}}, "host_static_permittivity_in_r²SCAN_principal_values": [8.5, 8.5, 9.1], "r²SCAN+rVV10": {"moments_and_shares": "within VASP's atomic spheres", "by_charge": {"+1": {"no_atom_moved_in_this_functional": true, "nearest_atoms_Å": {"S": [2.64, 2.65, 2.65, 3.17, 3.21, 3.21], "Cd": [2.9, 2.9, 2.92, 3.23, 3.23, 3.23]}, "largest_move_of_a_host_atom_Å": 0.17, "the_cell's_moment_μB": 0, "highest_filled_orbital": {"eV": -0.2, "percent_on_the_guest": 3}, "lowest_empty_orbital": {"eV": 2.35, "percent_on_the_guest": 8}}}}, "HSE06": {"moments_and_shares": "Hirshfeld's and Voronoi's, in our DFT code", "by_charge": {"+1": {"nearest_atoms_Å": {"S": [2.65, 2.66, 2.66, 3.17, 3.2, 3.2], "Cd": [2.92, 2.93, 2.94, 3.23, 3.23, 3.23]}, "largest_move_of_a_host_atom_Å": 0.19, "the_cell's_moment_μB": 0, "highest_filled_orbital": {"eV": -0.21, "percent_on_the_guest": 2}, "lowest_empty_orbital": {"eV": 3.0, "percent_on_the_guest": 6}}}}, "DD-RSH-CAM": {"moments_and_shares": "Hirshfeld's and Voronoi's, in our DFT code", "by_charge": {"+1": {"nearest_atoms_Å": {"S": [2.65, 2.66, 2.66, 3.15, 3.18, 3.19], "Cd": [2.93, 2.93, 2.95, 3.24, 3.24, 3.24]}, "largest_move_of_a_host_atom_Å": 0.2, "the_cell's_moment_μB": 0, "highest_filled_orbital": {"eV": -0.22, "percent_on_the_guest": 1}, "lowest_empty_orbital": {"eV": 3.63, "percent_on_the_guest": 5}}}}}, "structure": {"host": {"relaxed_in": "r²SCAN+rVV10", "relaxed_by": "our DFT code", "cell": {"a": 4.144, "c": 6.736}, "sites": [["Cd", "2b", "1/3", "2/3", 0], ["S", "2b", "1/3", "2/3", 0.3768]], "starting_structure": "a measured one from the Crystallography Open Database"}, "defect_in_r²SCAN+rVV10": {"supercell_vectors_Å": [[8.287, 0.0, -6.736], [-4.144, 7.177, -6.736], [4.144, 7.177, 6.736]], "the_16_nearest_atoms_from_the_guest_by_charge_Å": {"+1": [["S", -2.05, -1.18, 1.18], ["S", 2.05, -1.18, 1.18], ["S", -0.01, 2.37, 1.18], ["Cd", -0.03, 2.52, -1.43], ["Cd", 2.18, -1.28, -1.43], ["Cd", -2.2, -1.28, -1.43], ["S", 2.02, 1.17, -2.15], ["S", -2.07, 1.17, -2.15], ["S", -0.01, -2.38, -2.15], ["Cd", 2.14, 1.23, 2.08], ["Cd", 0.01, -2.47, 2.08], ["Cd", -2.14, 1.23, 2.08], ["Cd", 4.09, 2.38, -1.32], ["Cd", -4.16, 2.35, -1.32], ["Cd", -0.01, -4.78, -1.32], ["S", 4.17, 2.41, 1.21]]}}}, "notes": {"on all the methods": ["Charges from +3 to −1 were calculated, in a supercell of 48 atoms whose images lie 10.7 Å apart. There, at one mean-value k-point, away from Γ, VASP relaxed 53 defect structures with PBEsol, and then, with r²SCAN+rVV10, the best at each charge that the defect held. A relaxation stops, often at its first step in the second functional, once it is predicted to gain under 4 meV more in the first or 8 meV in the second (16 after its first step), and that gain is counted. One that runs out of steps may have up to 50 meV left. The size correction (after Kumagai and Oba) uses a static permittivity of 8.5 to 9.1 by axis. Of the structures in PBEsol, 36 began from random places, at charges of +1 and 0. An earlier best structure at each such charge was also relaxed further in PBEsol, towards a tolerance of 0.2 meV. Where PBEsol left other forms near the best there, the lowest few were relaxed in r²SCAN+rVV10 too. Last, one in PBEsol began from the best structure of a nearby charge. That stage found no clearly lower state that is counted.", "Only its likeliest places and some random ones were calculated, so a lower one may have been missed.", "A guest that takes a host atom's site, and leaves that atom between the others, can count as this defect too, but the search often misses such forms. The values aren't compared with those of the two as separate defects, which may cost less.", "Only the nearest neighbours are listed, so longer bonds may be left out.", "Every value leaves out spin–orbit coupling, which in r²SCAN+rVV10 hardly changes the host's gap.", "The host was relaxed with its symmetry kept. On a coarser k-mesh that both codes took, VASP's gap with the supercell's PAW files differs from our DFT code's in HSE06 by −0.007 eV (−0.3%), and in DD-RSH-CAM by +0.011 eV (+0.4%).", "DD-RSH-CAM's share of exact exchange comes from the electronic permittivity in r²SCAN, and wasn't made self-consistent. Fitted to the screening in the random-phase approximation on r²SCAN's bands, its inverse range is 1.25 Å⁻¹.", "The search can still miss a lower structure. In 91 settled defects of a random sample, twelve further random starting structures at each charge that they held lowered the least energy at some Fermi level by over 0.1 eV in 11, in r²SCAN's first supercell. The median of those falls was 0.4 eV (17% of the gap), and the largest 1.9 eV. Counting unstable charges too, 27 of 424 states fell by over 0.1 eV. This record's search had one more round than was tested there, and how often that still misses a structure wasn't measured.", "To scale any error here, 0.1 eV is 4.5% of this crystal's gap in HSE06. The tests and other runs of ours that the methods' notes cite mostly used earlier builds of the programs."], "on r²SCAN+rVV10": ["Aligned by the mean electrostatic potential, HSE06's valence-band top lies 0.38 eV below r²SCAN+rVV10's, and its conduction-band bottom 0.26 eV above r²SCAN+rVV10's, whose gap is 1.60 eV with the supercell's settings. Unless it is said below, a deep level stays put while those edges move, so its depth changes by that edge's shift.", "With r²SCAN+rVV10, VASP also relaxed the states that are stable or nearly so in a larger supercell, of 96 atoms whose images lie 13.5 Å apart, and corrected them likewise. That changed their energies by +0.01 eV at +1. The results include those changes, while the structures are the first cell's. Any other charge takes the change of the nearest one that was repeated. Counting from the valence-band top, the first cell alone gave (+1/0) shallow, about 0.03 eV from the conduction-band bottom by a hydrogen-like model.", "The level (+1/0) is shallow: no deeper state of its electron was found by a search that began in PBEsol, and a hydrogen-like model with a calculated band mass of 0.17 free-electron masses binds it by roughly 0.03 eV.", "At a charge of +1, it has 6 S at 2.64 to 3.21 Å and 3 Cd at 2.91 Å.", "Where Ag has a partly filled d or f shell, its levels are less sure, since r²SCAN misplaces such a shell.", "With the Fermi level at the valence-band top, the formation energy is 5.45 eV at a charge of −1. By these runs that charge is never stable, and in a larger cell the defect may not keep it.", "With the Fermi level less than 0.36 eV above the valence-band top its energy is below zero, so it would form until it had pushed the Fermi level back.", "The chemical potentials rest on energies at 0 K in r²SCAN+rVV10, by our DFT code, of the elements, the host and any competing phases, each relaxed within its symmetry and searched for lower magnetic states in small cells. Those phases were picked from lists of known and predicted crystals by earlier calculations and learned potentials' estimates, so one may have been missed. Unmeasured cells that seem to be only the host with a little of the guest weren't counted."], "on HSE06": ["Our DFT code then relaxed the perfect cell and three of the defect's structures in HSE06, on the same lattice but without dispersion forces. The perfect cell's atoms hardly moved. The valence-band top and the gap of 2.23 eV are HSE06's by our DFT code for the crystal's own cell, whose atoms were relaxed likewise, but on a k-mesh and with its symmetry kept. That hardly changed the gap.", "At each structure's end our DFT code searched for a lower electronic state, with the net spin free. The atoms were held in that search, so it can miss a state that is lower only once they have moved. For the states that count it found none more than 0.03 eV lower.", "With r²SCAN+rVV10, VASP also relaxed the states that are stable or nearly so in a larger supercell, of 96 atoms whose images lie 13.5 Å apart, and corrected them likewise. That changed their energies by +0.01 eV at +1. HSE06 wasn't run in that cell, and its energies at those charges are given the same changes. Any other charge takes the change of the nearest one that was repeated.", "As the Fermi level rises through the gap, the defect's charge goes from +1 to 0. (+1/0) is shallow: no deeper state of its electron was found, and a hydrogen-like model with a calculated band mass of 0.17 free-electron masses binds it by roughly 0.03 eV. No negative state was found to be stable in the gap.", "Counting from the valence-band top, the study from r²SCAN+rVV10's energies, in the same gap, has (+1/0) shallow, about 0.03 eV from the conduction-band bottom by a hydrogen-like model.", "At a charge of +1, it has 6 S at 2.65 to 3.20 Å and 6 Cd at 2.92 to 3.23 Å.", "The defect's own relaxation in HSE06 gained 0.01 eV at +1, 0.01 eV at 0 and 0.01 eV at −1.", "Where Ag has a partly filled d or f shell, its levels are less sure, since its starting structures and spins come from semilocal functionals, and a hybrid too can misplace such a shell.", "A shallow level's depth isn't the hybrid's own, since the model takes the mass and permittivity that the study in r²SCAN used."], "on DD-RSH-CAM": ["Our DFT code then relaxed the perfect cell and three of the defect's structures in DD-RSH-CAM, on the same lattice but without dispersion forces. The perfect cell's atoms hardly moved. The valence-band top and the gap of 2.81 eV are DD-RSH-CAM's by our DFT code for the crystal's own cell, whose atoms were relaxed likewise, but on a k-mesh and with its symmetry kept. That hardly changed the gap. DD-RSH-CAM's share of exact exchange falls from 100% at short range to 18% at long range, which is the inverse of the crystal's electronic permittivity, and is half way between at 0.4 Å.", "At each structure's end our DFT code searched for a lower electronic state, with the net spin free. The atoms were held in that search, so it can miss a state that is lower only once they have moved. For the states that count it found none more than 0.03 eV lower.", "With r²SCAN+rVV10, VASP also relaxed the states that are stable or nearly so in a larger supercell, of 96 atoms whose images lie 13.5 Å apart, and corrected them likewise. That changed their energies by +0.01 eV at +1. DD-RSH-CAM wasn't run in that cell, and its energies at those charges are given the same changes. Any other charge takes the change of the nearest one that was repeated.", "As the Fermi level rises through the gap, the defect's charge goes from +1 to 0. (+1/0) is shallow: no deeper state of its electron was found, and a hydrogen-like model with a calculated band mass of 0.17 free-electron masses binds it by roughly 0.03 eV. No negative state was found to be stable in the gap (though the crossing (+1/−1) lies only 0.47 eV inside the conduction band).", "Counting from the valence-band top, the study from r²SCAN+rVV10's energies, in HSE06's gap of 2.2 eV, has (+1/0) shallow, about 0.03 eV from the conduction-band bottom by a hydrogen-like model.", "At a charge of +1, it has 6 S at 2.65 to 3.19 Å and 4 Cd at 2.93 to 3.24 Å.", "The defect's own relaxation in DD-RSH-CAM gained 0.01 eV at +1, 0.02 eV at 0 and 0.00 eV at −1.", "Where Ag has a partly filled d or f shell, its levels are less sure, since its starting structures and spins come from semilocal functionals, and a hybrid too can misplace such a shell.", "A shallow level's depth isn't the hybrid's own, since the model takes the mass and permittivity that the study in r²SCAN used."]}, "run_times": ["HSE06 single point, with a search for lower states, in our DFT code (48 atoms): 574 s on 8 vCPUs (Intel Xeon).", "HSE06 relaxation, with a search for lower states, in our DFT code, 4 runs (48 to 49 atoms): 172 to 376 s each on 8 vCPUs (AMD EPYC, Intel Xeon).", "HSE06 band edges of the host in our DFT code (4 atoms): 19 s on 16 vCPUs (Intel Xeon).", "HSE06 relaxation of the host's own cell in our DFT code (4 atoms): 7 s on 8 vCPUs (AMD EPYC).", "DD-RSH-CAM single point, with a search for lower states, in our DFT code (48 atoms): 212 s on 8 vCPUs (AMD EPYC).", "DD-RSH-CAM relaxation, with a search for lower states, in our DFT code, 4 runs (48 to 49 atoms): 396 to 525 s each on 8 vCPUs (AMD EPYC, Intel Xeon).", "DD-RSH-CAM band edges of the host in our DFT code (4 atoms): 26 s on 16 vCPUs (Intel Xeon).", "DD-RSH-CAM relaxation of the host's own cell in our DFT code (4 atoms): 24 s on 8 vCPUs (Intel Xeon).", "HSE06 single point of a reference in our DFT code (1 atoms): 9 s on 8 vCPUs (AMD EPYC).", "r²SCAN+rVV10 single point, with a search for lower states, in our DFT code, 2 runs (48 to 49 atoms): 35 to 133 s each on 8 vCPUs (AMD EPYC, Intel Xeon).", "r²SCAN+rVV10 single point of a reference in our DFT code (1 atoms): 4 s on 8 vCPUs (AMD EPYC)."]}